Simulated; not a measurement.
{"formula": "Ba3GaSb3", "space_group": "Pnma", "property": "Bader charges", "method": {"name": "r²SCAN+rVV10, with Bader's analysis of the density", "program": "our DFT code", "known_error": "In our tests on over 100 crystals, our DFT code's and VASP's mean charges of an element differed by 0.01 e in the median, and by about 0.3 e at most, in perchlorates, where our DFT code's match a calculation with all the electrons."}, "notes": ["Sites are numbered by element in the order of the structure's list, and are given only where an element's atoms differ by 0.05 e or more.", "A Bader charge is not an oxidation state: in a salt it's usually smaller, and in an alloy it also counts how the atoms share the space.", "Our own script averages the atoms' charges, and gives any maximum of the density on a bond between two like atoms of a non-metal or metalloid to those atoms.", "The values leave out spin–orbit coupling.", "The remaining notes are on the crystal's structure and ground state.", "A crystal with this formula and space group has been made, but this one began from another, predicted structure, and needn't have the same arrangement of atoms.", "The ground state's band edges weren't searched for again with spin–orbit coupling, so its gap with that may be too wide. The ground state's two gaps alone don't show whether spin–orbit coupling has inverted the bands."], "caution": "The crystal's structure or ground state is in some doubt; see the notes after the results.", "structure": {"cell": {"a": 14.234, "b": 4.867, "c": 15.192}, "sites": [["Ba", "4c", 0.0731, 0.25, 0.1083], ["Ba", "4c", 0.2762, 0.25, 0.2828], ["Ba", "4c", 0.3635, 0.25, -0.0128], ["Ga", "4c", 0.0686, 0.25, 0.7048], ["Sb", "4c", 0.0295, 0.25, 0.341], ["Sb", "4c", 0.0998, 0.25, 0.8832], ["Sb", "4c", 0.2371, 0.25, 0.6173]], "relaxed_in": "r²SCAN+rVV10", "starting_structure": "a guess, made by putting other elements into a known structure and scaling its cell"}, "values": {"mean_charges_e": {"Ba": 1.29, "Ga": 0.19, "Sb": -1.35}, "charges_of_unlike_sites_e": {"Sb1": -1.25, "Sb2": -1.41, "Sb3": -1.4}, "mean_basin_volumes_Å3": {"Ba": 30.4, "Ga": 22.1, "Sb": 49.9}}, "ground_state": {"method": "r²SCAN+rVV10", "program": "our DFT code", "energy_above_hull_meV_per_atom": 54, "magnetic_order": "none"}, "notes_on_the_results": {"notes": ["The remaining notes are on the crystal's structure and ground state.", "The crystal lies 54 meV per atom above another structure of this formula, one from the Materials Project in space group Pnma too but with its atoms arranged differently.", "In r²SCAN+rVV10, a gap as narrow as this crystal's is often half the real one, or less."]}, "run_times": {"this_property": ["Our DFT code, r²SCAN+rVV10 single point with Bader charges (28 atoms, 90 k-points): 93 s on 16 vCPUs (Intel Xeon)."]}}